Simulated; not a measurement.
{"film": "amorphous Ga–Zn oxide (Ga:Zn = 2:1)", "defect": "an oxygen vacancy", "method": "Plane-wave PAW DFT in VASP 6.6.1, with the potentials In_d, Ga_d_GW, Zn, O and H, at 450 eV, in a periodic amorphous cell of about 72 metal atoms, made self-consistent at the one k-point (¼, ¼, ¼). Each run begins with a rough one in PBEsol, which in a charged cell gives a BRMIX warning, as it starts from neutral atoms. Every run is a single point at a structure that r²SCAN relaxed in our DFT code, in a cell that a learned potential had quenched. A defect's structure is a minimum from a search about one site. It needn't be the lowest there, nor its charge the stable one. The cell has one defect for about 100 O, and a uniform background cancels any charge. Its O are matched to the perfect film's by the least movement, which also names any vacant site, and a distance from the defect is from the nearest of that site and its H. The O K edge is the absorption of X-rays by one O's 1s electron, in the dipole approximation, as the mean of three polarisations. The cell is made self-consistent, without spin, with a whole 1s electron or half of one taken from that O and from the cell, in the meta-GGA r²SCAN or LAK. With that density held, the empty levels are found at four special k-points. A line's energy is its level, plus the cost in total energy of the whole hole in the same functional, plus one constant for each method, which puts crystalline ZnO's highest peak at 537.6 eV, the median of seven published spectra, which span 1.1 eV. Lines are Gaussians, 1 eV wide at half height, and there are no vibrations or excitations of a second electron. Everything is for 528 to 548 eV. The edge is where the cross-section first reaches 0.25 Mb, the mean energy is weighted by it, and a peak is a maximum that stands out by 3% of the highest. An initial-state shift is the depth of r²SCAN's 1s level with no hole, less the mean in the perfect cell. For that, the levels of the half of the atoms that lie furthest from the defect are aligned with the perfect cell's. The O is the hydroxyl's, or at a vacancy the one within 4 Å whose level the vacancy changes most, up or down. It's compared with the O at the same site of the perfect film. A film's spectrum would be the mean over all its O. The initial-state shifts aren't corrected for the charged defect's periodic images or background. In, Ga and Zn count as bonded to O within 2.65, 2.35 and 2.5 Å, and to H within 2.45, 2.2 and 2.25, and H to O within 1.3.", "film's_making": "The film is modelled by 8 cubic, periodic and stoichiometric cells of 168 atoms, with no surface and no hydrogen of their own. A learned potential cooled each from a melt, at 10 K/ps from 1,900 to 700 K, at no pressure. r²SCAN relaxed the cells to zero pressure, though a cube keeps a shear stress of about 1 GPa, and aged them: it put a vacancy (neutral, and +2) or a proton at each O, or a hydride beside each metal atom, relaxed, undid that and relaxed again, and kept any form that was over 0.04 eV lower with no O–O or metal–metal bond. A wider search can still find lower ones. A sputtered or ALD film isn't made so, and its structure may differ.", "known_errors": "At three sites in r²SCAN with a whole hole, a 3×3×3 mesh in place of the four k-points changed the cross-section by 1% on average, and moved the edge and peaks by at most 0.1 eV, though a faint peak can come or go. No larger cell was tried, and no second code has repeated a spectrum.", "lab_check": "Six measured peaks of crystalline β-Ga₂O₃, In₂O₃ and Mg(OH)₂ were compared with our nearest ones. On the scale that we had fixed beforehand, from the highest peaks of ZnO and MgO, r²SCAN's with a whole hole were 1.0 eV off on average, or 30% of the peaks' spacing, which misses our bar of 15%. That matched different peaks of MgO, so after seeing the spectra we set the scale here on ZnO alone. On it the miss is 0.5 eV (15%) with a whole hole in either functional, which is no fresh test. Half a hole does as well on the oxides, but gives no separate first peak in the hydroxide. The heights weren't checked, and we found no measured spectrum of a film like these or of a defect.", "series": "O K edges: oxygen vacancies in amorphous Ga–Zn oxide (Ga:Zn = 2:1)", "cell": {"name": "cell 7, site 136", "atoms_with_no_defect": "Ga48 Zn24 O96", "side_Å": 12.9, "film's_density_g/cm³": 5.08}, "charge": "+2", "metals_about_the_vacant_site_in_the_perfect_film": "Ga2Zn", "atoms_within_4_Å_of_the_defect_or_described_below,_by_their_numbers_in_this_cell,_xyz_in_Å": "the vacant site: 0.00 0.00 0.00; O 160: 1.50 0.64 -0.54; Ga 24: 1.47 -0.81 0.72; O 109: -2.02 0.35 0.09; Zn 66: -1.13 1.55 1.30; Ga 33: 0.80 0.46 -2.21; O 142: 1.02 -2.24 -0.38; O 73: 0.75 -1.32 2.35; O 124: -0.11 2.81 0.15; O 153: -0.97 0.91 -2.65; O 131: 0.51 1.76 2.46; Ga 47: -2.39 1.22 -1.49; Ga 20: -2.73 -1.30 0.53; O 76: 3.14 -0.03 1.20; Ga 32: 3.05 1.53 0.14; O 165: 1.35 -1.06 -2.97; O 129: -1.79 -2.52 1.54; Ga 0: -0.97 -1.42 3.06; O 80: -2.75 -1.97 -1.19; O 146: -2.38 -0.27 2.83; Ga 12: 1.02 3.27 1.49; Ga 15: 1.16 -2.75 -2.27", "O": "atom 160", "is": "the most changed O within 4 Å", "neighbours_(and_how_many_O_each_metal_has)": "Ga at 1.82 Å (4 O), Ga at 1.91 Å (4 O), Ga at 1.92 Å (4 O)", "from_the_defect_Å": 1.72, "in_the_perfect_film": "Ga at 1.81 Å (4 O), Ga at 1.85 Å (4 O), Zn at 2.00 Å (4 O)", "moved_from_there_Å": 1.49, "initial-state_shift_in_r²SCAN_eV": 0.92, "of_which_the_change_from_the_perfect_film_eV": 1.17, "absorption_in_the_perfect_film": {"cross-section_in_Mb_at_every_0.5_eV_from_528_eV": {"r²SCAN, whole hole": "0.00 0.00 0.00 0.00 0.00 0.00 0.01 0.04 0.11 0.22 0.41 0.65 0.88 1.05 1.13 1.04 0.93 0.85 0.79 0.79 0.81 0.76 0.71 0.67 0.66 0.68 0.62 0.58 0.52 0.42 0.34 0.29 0.27 0.29 0.32 0.35 0.36 0.33 0.32 0.34 0.34", "r²SCAN, half a hole": "0.00 0.00 0.00 0.00 0.00 0.00 0.02 0.05 0.10 0.20 0.32 0.48 0.66 0.86 1.00 1.03 1.02 1.03 1.01 0.97 0.91 0.89 0.90 0.91 0.93 0.87 0.85 0.85 0.72 0.56 0.46 0.39 0.37 0.38 0.41 0.43 0.40 0.36 0.38 0.40 0.39", "LAK, whole hole": "0.00 0.00 0.00 0.00 0.00 0.00 0.01 0.05 0.13 0.25 0.45 0.67 0.88 1.05 1.10 0.97 0.87 0.82 0.79 0.80 0.78 0.71 0.66 0.62 0.64 0.66 0.59 0.55 0.50 0.41 0.34 0.29 0.28 0.29 0.33 0.35 0.35 0.33 0.32 0.34 0.34"}, "peaks_in_eV_(and_Mb)": {"r²SCAN, whole hole": "535.0 (1.13), 545.8 (0.36)", "r²SCAN, half a hole": "535.4 (1.03), 539.8 (0.93), 545.5 (0.43)", "LAK, whole hole": "534.9 (1.10), 540.3 (0.66), 545.7 (0.36)"}, "edge_eV": {"r²SCAN, whole hole": 532.58, "r²SCAN, half a hole": 532.72, "LAK, whole hole": 532.49}, "mean_energy_eV": {"r²SCAN, whole hole": 538.73, "r²SCAN, half a hole": 539.23, "LAK, whole hole": 538.69}}, "absorption_with_the_defect": {"cross-section_in_Mb_at_every_0.5_eV_from_528_eV": {"r²SCAN, whole hole": "0.00 0.00 0.00 0.00 0.00 0.00 0.00 0.00 0.01 0.06 0.32 0.93 1.56 1.60 1.20 0.93 0.82 0.71 0.64 0.60 0.60 0.59 0.51 0.47 0.48 0.43 0.42 0.44 0.44 0.44 0.44 0.43 0.40 0.38 0.40 0.41 0.39 0.40 0.41 0.44 0.49", "r²SCAN, half a hole": "0.00 0.00 0.00 0.00 0.00 0.00 0.00 0.00 0.02 0.09 0.23 0.49 0.97 1.38 1.40 1.35 1.19 0.96 0.87 0.84 0.81 0.73 0.64 0.62 0.57 0.51 0.53 0.54 0.54 0.54 0.54 0.50 0.47 0.47 0.46 0.43 0.43 0.43 0.45 0.50 0.56", "LAK, whole hole": "0.00 0.00 0.00 0.00 0.00 0.00 0.00 0.00 0.02 0.11 0.48 1.14 1.56 1.41 1.07 0.88 0.76 0.64 0.56 0.57 0.61 0.59 0.49 0.44 0.43 0.41 0.41 0.44 0.43 0.42 0.41 0.40 0.39 0.38 0.41 0.42 0.39 0.38 0.40 0.45 0.49"}, "peaks_in_eV_(and_Mb)": {"r²SCAN, whole hole": "534.2 (1.67)", "r²SCAN, half a hole": "534.7 (1.43)", "LAK, whole hole": "534.1 (1.57), 538.1 (0.62)"}, "edge_eV": {"r²SCAN, whole hole": 532.92, "r²SCAN, half a hole": 533.06, "LAK, whole hole": 532.76}, "mean_energy_eV": {"r²SCAN, whole hole": 538.8, "r²SCAN, half a hole": 539.15, "LAK, whole hole": 538.74}}, "change_from_the_perfect_film_eV": {"edge": {"r²SCAN, whole hole": 0.33, "r²SCAN, half a hole": 0.34, "LAK, whole hole": 0.27}, "mean energy": {"r²SCAN, whole hole": 0.07, "r²SCAN, half a hole": -0.09, "LAK, whole hole": 0.04}}, "run_times": ["r²SCAN ground state, with core levels and field gradients, in VASP, 2 runs (167 to 168 atoms): 568 to 992 s each on 16 vCPUs (AMD EPYC).", "r²SCAN single point with a core hole, and its absorption at that density, in VASP, 2 runs (167 to 168 atoms): 1,437 to 2,031 s each on 16 vCPUs (AMD EPYC).", "r²SCAN single point with half a core hole, and its absorption at that density, in VASP, 2 runs (167 to 168 atoms): 1,634 to 1,701 s each on 16 vCPUs (Intel Xeon).", "LAK single point with a core hole, and its absorption at that density, in VASP, 2 runs (167 to 168 atoms): 1,328 to 1,805 s each on 16 vCPUs (AMD EPYC, Intel Xeon).", "LAK ground state, with core levels and field gradients, in VASP, 2 runs (167 to 168 atoms): 659 to 867 s each on 16 vCPUs (Intel Xeon)."]}